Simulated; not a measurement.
{"formula": "Ca2SbAt", "space_group": "R-3m", "property": "refractive index and optical absorption", "method": {"name": "r²SCAN+rVV10 by independent particles, moved to HSE06's gap, without excitons, local fields, phonons or spin–orbit coupling", "program": "dft", "known_error": "In our tests on 54 crystals with direct gaps over 1.2 eV, it missed the refractive index measured below the gap by 3% on average, while Abbe numbers were about a quarter too high, and absorption near the edge was often only half the measured."}, "notes": ["If p, d or f levels of Sb and At form a band edge, spin–orbit coupling mixes them, which can shrink the spread between polarisations.", "The onsets share the error of HSE06's gap. We have no test against measurement on compounds of Po or At, and in our tests on 56 of Tl, Pb or Bi, HSE06 without spin–orbit coupling missed the measured gap by 0.5 eV on average, and was usually too wide.", "The remaining notes are on the crystal's structure and ground state.", "Nearly all the compounds of At from which the hull is built are copies of like elements' compounds, so a missing competing phase is likelier than usual.", "Spin–orbit coupling, left out unless a result names it, is strong in At. In our r²SCAN tests it raised four astatides' formation energies by 0.2 eV per At atom, lowered KAtF₄'s by as much, and narrowed the astatides' gaps by up to 0.9 eV.", "The gap in r²SCAN+rVV10 is typically 20 to 30% too narrow, by our tests.", "With spin–orbit coupling a gap in r²SCAN+rVV10 is usually too narrow, so it needn't be nearer the real one than the gap without."], "caution": "Some of these results are doubtful; see the notes after them.", "values": {"refractive_index_at_long_wavelengths": 2.62, "electronic_permittivity": 6.87, "refractive_index_at_589_nm": 3.27, "refractive_index_at_589_nm_by_polarisation": {"across c": 3.37, "along c": 3.07}, "birefringence_at_long_wavelengths": 0.029, "birefringence_at_589_nm": 0.305, "abbe_number": null, "onset_of_direct_absorption_at_1_per_μm_eV": 2.02, "onset_above_band_gap_eV": 0.25, "onset_of_direct_absorption_at_10_per_μm_eV": 2.32, "direct_absorption_at_589_nm_per_μm": 3.9, "efficiency_of_an_ideal_solar_cell_0.5_μm_thick_by_direct_absorption_percent": 22.6}, "structure": {"cell": {"a": 4.635, "c": 22.824}, "sites": [["Ca", "6c", 0, 0, 0.2661], ["Sb", "3a", 0, 0, 0], ["At", "3b", 0, 0, 0.5]], "relaxed_in": "r²SCAN+rVV10", "starting_structure": "a guess, made by putting other elements into another crystal's structure, with its cell estimated from like compounds, by learned potentials and a fit to DFT's volumes"}, "ground_state": {"method": "r²SCAN+rVV10", "program": "dft", "energy_above_hull_meV_per_atom": 6, "magnetic_order": "none"}, "notes_on_the_results": {"notes": ["Every transition is moved up by 0.09 eV, which makes the least direct gap 1.76 eV, as in HSE06. That is also its band gap.", "The transition across r²SCAN+rVV10's least direct gap, at Γ, is allowed: its Kane energy 2|p|²/m is 1.88 eV, as a mean over polarisations (2.8 across c and 0.00 along c). That is summed over the 2 transitions within about 0.03 eV of the lowest.", "Some polarisation reaches 1 per μm at 1.89 eV, and at 2.17 eV all of them do, a spread of 0.28 eV. By axis, it is first reached at 1.89 eV across c and 2.17 eV along c.", "Up to 9 eV, the mean ε₂, smoothed by 0.1 eV, has peaks of 9.3 at 3.5 eV and 8.9 at 5.2 eV.", "Light of 589 nm lies above the direct gap, so the index there is the real part of a complex one, which we haven't tested and which can change fast with the wavelength. The mean index rises by 0.3057 from 656 to 486 nm, for an Abbe number of 7.4, which doesn't count, since the crystal absorbs at or near those wavelengths.", "Sunlight (AM1.5G) offers 20.7 mA/cm² above the band gap of 1.76 eV, of which a film 500 nm thick on a mirror, with no reflection at its front, absorbs 16.8. With only the radiative loss of a perfect absorber with that gap, a film's efficiency would be 22.6%.", "Spin–orbit coupling, which is left out, narrows the least direct gap by 0.25 eV, and may move the onsets by as much. The absorption at 589 nm could then be much stronger."]}, "run_times": {"this_property": ["HSE06 single point with band energies (4 atoms, 64 k-points, bands at 2 k-points): 16 s on 16 vCPUs (Intel Xeon).", "r²SCAN+rVV10 single point with independent-particle optics, 2 runs (4 atoms, 108 k-points): 17 s (1 k-point for the optics, 19 empty bands) and 3.8 min (35 empty bands, k·p interpolation between the k-points) on 4 vCPUs (Intel Xeon).", "Together these used 21 vCPU-minutes."]}}